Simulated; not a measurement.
{"formula": "RbAgTe", "space_group": "P6_3/mmc", "property": "electric field gradients and quadrupole couplings", "method": {"name": "r²SCAN+rVV10", "program": "dft", "known_error": "In our tests on 74 crystals, 83 quadrupole couplings of various elements lay typically 10% from the measured ones, and within 25% four times in five, though small ones can be far off."}, "notes": ["The gradients are for atoms at rest. Vzz is the tensor's principal value of largest size. A coupling is the size of eQVzz/h, for the isotope's tabulated quadrupole moment Q (Stone, IAEA, INDC(NDS)-0833, 2021).", "Spin–orbit coupling is left out, which can move the gradients at and beside Te. In our tests it moved some heavy elements' by next to nothing, and Bi's in Bi₂Se₃ by over half.", "The remaining notes are on the crystal's structure and ground state.", "r²SCAN+rVV10 puts Cu's and Ag's filled d levels too high, so such a compound's gap is typically 0.6 to 1.1 eV too narrow, and can close.", "With spin–orbit coupling a gap in r²SCAN+rVV10 is usually too narrow, so it needn't be nearer the real one than the gap without."], "values": {"sites": {"Rb": {"Vzz_1e21_V_per_m2": -1.59, "asymmetry": 0.0, "Vzz_axis": "along c", "isotope": "87Rb", "quadrupole_coupling_size_MHz": 5.12, "highest_NQR_line_MHz": 2.56}, "Ag": {"Vzz_1e21_V_per_m2": 17.2, "asymmetry": 0.0}, "Te": {"Vzz_1e21_V_per_m2": -22.3, "asymmetry": 0.0}}}, "structure": {"cell": {"a": 4.796, "c": 10.058}, "sites": [["Rb", "2a", 0, 0, 0], ["Ag", "2c", "1/3", "2/3", 0.25], ["Te", "2d", "1/3", "2/3", 0.75]], "relaxed_in": "r²SCAN+rVV10", "starting_structure": "a calculated one from the Open Quantum Materials Database"}, "ground_state": {"method": "r²SCAN+rVV10", "program": "dft", "energy_above_hull_meV_per_atom": 0, "magnetic_order": "none"}, "run_times": {"this_property": ["r²SCAN+rVV10 single point with electric field gradients (6 atoms, 256 k-points): 23 s on 4 vCPUs (Intel Xeon)."]}}